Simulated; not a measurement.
{"formula": "Cu2HgSiTe2S2", "space_group": "C2", "property": "point defect", "of": {"defect": "S on Te's site"}, "method": {"name": "r²SCAN supercell at one k-point, searched from several starting structures in PBEsol, corrected for its size, and set against HSE06's band edges", "program": "VASP 6.6.1, with our DFT code for the band edges and the permittivity, and pydefect 0.10.1 for the correction"}, "notes": ["Charges from +2 to −2 were calculated, in a supercell of 48 atoms whose images lie 10.8 Å apart. There, at one mean-value k-point, away from Γ, VASP relaxed 16 defect structures with PBEsol, and then, with r²SCAN, the best at each charge that the defect held. A relaxation stops, often at its first step in the second functional, once it is predicted to gain under 4 meV more in the first or 8 meV in the second, and that gain is counted. One that runs out of steps may have up to 50 meV left. The size correction (after Kumagai and Oba) uses a static permittivity of 12.1 to 15.4 by axis, from our DFT code's perturbation theory with r²SCAN. That functional gives this crystal a direct gap of only 0.39 eV, so the permittivity is a rough one, from a coarse k-mesh that avoids the points of high symmetry.", "The remaining notes are on the crystal's structure and ground state.", "r²SCAN puts Cu's and Ag's filled d levels too high, so such a compound's gap is typically 0.6 to 1.1 eV too narrow, and can close."], "caution": "Some of these results are doubtful; see the notes after them.", "structure": {"cell": {"a": 12.314, "b": 5.816, "c": 5.8, "beta": 116.01}, "sites": [["Cu", "4c", 0.2499, 0, 0.3033], ["Hg", "2a", 0, 0.5007, 0], ["Si", "2b", 0, 0.0482, 0.5], ["Te", "4c", 0.1412, 0.7927, 0.861], ["S", "4c", 0.1261, 0.2376, 0.4032]], "relaxed_in": "r²SCAN", "starting_structure": "a calculated one from the Open Quantum Materials Database"}, "values": {"host_band_gap_eV": 1.01, "stable_charges": [0], "transition_levels": [], "formation_energy_with_fermi_level_at_valence_band_top_eV": {"0": 0.3, "-1": 1.77, "-2": 3.32}, "formation_energy_with_fermi_level_in_mid_gap_eV": 0.3, "growth_for_these_energies": {"favours_the_defect": "most", "chemical_potentials_from_elements_at_0_K_eV": {"S": -1.0, "Te": -0.18}, "in_equilibrium_with": ["the phases into which the crystal would decompose, in its place", "solid Cu₄Si from our own calculations", "solid SiS₂ from the Materials Project", "solid Cu₅Si₂S₇ (structure by analogy)", "solid Cu₃SiTe₄ from Alexandria"]}}, "ground_state": {"method": "r²SCAN", "program": "our DFT code", "energy_above_hull_meV_per_atom": 76, "magnetic_order": "none"}, "notes_on_the_results": {"notes": ["Aligned by the mean electrostatic potential, HSE06's valence-band top lies 0.51 eV below r²SCAN's, and its conduction-band bottom 0.12 eV above r²SCAN's, whose gap is 0.39 eV with the supercell's settings. These values leave out spin–orbit coupling, which narrows the ground state's gap by 0.04 eV. Unless it is said below, a deep level stays put while those edges move, so its depth changes by that edge's shift.", "The defect is neutral at every Fermi level, with no level in the gap. No negative state was found to be stable in the gap (though the crossing (0/−1) lies only 0.46 eV inside the conduction band).", "At a charge of 0, it has 1 Si at 2.19 Å, 2 Cu at 2.36 Å and 1 Hg at 2.71 Å, where Te had 1 Si at 2.53 Å, 2 Cu at 2.60 Å and 1 Hg at 2.79 Å.", "These energies put the crystal 76 meV per atom above its competing phases of other formulas, so it is taken as level with them, which narrows the chemical potentials' range or fixes them.", "No growth is in equilibrium with so unstable a crystal. Its own atoms' chemical potentials are on average 0.08 eV higher than those that are used, and one element's may be many times that, which would shift the formation energies, but not the levels.", "At a charge of −1 and −2, where it isn't stable, the last carriers may be the band's own, which only so small a cell holds near the defect. An electron that might trap itself beside it wasn't sought. Only the nearest neighbours are listed, so longer bonds may be left out."], "on_the_method": {"known_error": "This sort of defect wasn't checked systematically, but donors' levels deeper than 0.1 eV were 0.4 eV from measured ones on average, and anion vacancies' 0.6 eV; formation energies were 0.5 eV off for Schottky and Frenkel pairs, nearly all in halides, and a like calculation of neutral oxygen vacancies was 0.8 eV off."}}, "run_times": {"this_property": ["Our DFT code, r²SCAN single point (8 atoms, 48 k-points): 9 s on 4 vCPUs (AMD EPYC).", "Our DFT code, HSE06 single point with band energies (8 atoms, 75 k-points, bands at 2 k-points): 3.2 min on 16 vCPUs (Intel Xeon).", "Our DFT code, r²SCAN single point with band energies (8 atoms, 5×5×5 k-mesh, bands at 4 k-points): 17 s on 4 vCPUs (AMD EPYC).", "Our DFT code, r²SCAN DFPT permittivity and Born charges with their ground state (8 atoms, 50 k-points): 2.5 min on 16 vCPUs (AMD EPYC).", "Our DFT code, r²SCAN DFPT Γ-point phonons with their ground state (8 atoms, 50 k-points): 13 min on 16 vCPUs (Intel Xeon).", "pydefect, finite-size charge corrections, 15 runs: 2 to 3 s each on 4 vCPUs, summing to 43 s.", "Its runs, timed or not, include those on the perfect crystal, and any on an element, but not those behind its hull of competing phases."]}}